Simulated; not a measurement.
{"formula": "AgTe2", "space_group": "Pa-3", "property": "band gap", "method": {"name": "HSE06, without phonons or spin–orbit coupling", "program": "dft", "known_error": "In our tests HSE06 closed several narrow gaps, of up to 0.3 eV, and an optical one of 0.75 eV. A zero can also be false where the real crystal has a lower symmetry."}, "notes": ["The calculation keeps the crystal's symmetry, so it could miss a gap that needs orbitals or charges to order, or atoms to pair."], "caution": "The crystal's structure or ground state is in some doubt; see the notes after the results.", "structure": {"cell": {"a": 6.96}, "sites": [["Ag", "4a", 0, 0, 0], ["Te", "8c", 0.3872, 0.3872, 0.3872]], "relaxed_in": "r²SCAN+rVV10", "starting_structure": "a calculated one, made by putting other elements into a structure from the Materials Project or the Crystallography Open Database and relaxing it with the learned potential PET-OMat"}, "values": {"band_gap_eV": 0.0, "band_gap_with_spin_orbit_eV": null}, "ground_state": {"method": "r²SCAN+rVV10", "program": "dft", "energy_above_hull_meV_per_atom": 10, "band_gap_eV": 0.0, "band_gap_with_spin_orbit_eV": 0.0, "magnetic_order": "none"}, "notes_on_the_results": {"notes": ["HSE06 with spin–orbit coupling wasn't run, since so plain a metal would have no gap with it either.", "The remaining notes are on the crystal's structure and ground state.", "Only estimates put some other structures of this formula higher, so one may still be lower. They rest partly on a stored DFT result in the DFT code's r²SCAN, shifted by a fit to the scale of the DFT code's r²SCAN+rVV10, and partly on a structure that a learned potential relaxed, and DFT didn't."]}, "run_times": {"this_property": ["HSE06 single point with band energies (12 atoms, 54 k-points, bands at 3 k-points): 2.4 min on 16 vCPUs (Intel Xeon).", "HSE06 single point (12 atoms, 54 k-points): 47 s on 16 vCPUs (AMD EPYC).", "Together these used 51 vCPU-minutes."]}}